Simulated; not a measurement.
{"formula": "Ba2MnRuO6", "space_group": "I4/mmm", "property": "relaxed structure and formation energy", "method": {"name": "r²SCAN+U (U = 1.7 eV on Mn)", "program": "dft", "known_error": "On oxides and halides with a U in our tests, it missed measured formation enthalpies by 0.03 eV per atom and volumes by 1% on average. Its competing phases and elements may have used any of our builds. Put on one zero, their energies agreed within 0.13 meV per atom in nine of ten, but about one magnetic run in fifty ended in another state."}, "notes": ["A learned potential took the relaxation's first steps, and DFT finished it. No distortion of lower symmetry was looked for, except any that an order of spins or orbitals brings, so the crystal may be unstable against one.", "The hull is built from a list of measured and predicted phases of these elements, in the same method. Most of those were relaxed by a learned potential and then loosely by DFT, which in a few left the potential's cell as it was.", "The energies of the metals with a U, and of O₂, F₂ and Cl₂, each have a shift that is fitted to measured formation enthalpies.", "A label such as O1 counts that element's sites, in the structure's order.", "The formation energy is relative to bcc Ba, Mn's fitted energy, hcp Ru and O₂'s fitted energy.", "The calculation leaves out spin–orbit coupling, which is strong on Ru, and can change or remove the moments, and with them the order and any gap.", "r²SCAN+U can choose the wrong magnetic order, or give one to a crystal that really has none.", "With a U, an order of the d orbitals can distort a crystal far more than it really does."], "caution": "Some of these results are doubtful; see the notes after them.", "structure": {"cell": {"a": 5.537, "c": 8.469}, "sites": [["Ba", "4d", 0, 0.5, 0.25], ["Mn", "2a", 0, 0, 0], ["Ru", "2b", 0, 0, 0.5], ["O", "4e", 0, 0, 0.2696], ["O", "8h", 0.2475, 0.2475, 0]], "relaxed_in": "r²SCAN+U (U = 1.7 eV on Mn)", "before_relaxation": {"source": "a calculated one from the Alexandria database", "space_group": "Fm-3m", "cell": {"a": 8.213}, "sites": [["Ba", "8c", 0.25, 0.25, 0.25], ["Mn", "4a", 0, 0, 0], ["Ru", "4b", 0.5, 0.5, 0.5], ["O", "24e", 0.2593, 0, 0]]}}, "values": {"formation_energy_eV_per_atom": -2.328, "energy_above_hull_meV_per_atom": 12, "band_gap_eV": 0.0, "states_at_fermi_level_per_eV_per_atom": 0.05, "unenhanced_sommerfeld_coefficient_mJ_per_K2_per_mol_of_atoms": 0.13, "density_g_per_cm3": 6.74, "volume_Å3_per_atom": 12.98, "magnetic_order": "antiferromagnetic", "kind_of_order_is_decided_in_this_method": true, "net_moment_μB_per_formula_unit": 0.0, "dimensions_of_bonding": 3, "is_polar": false, "nearest_neighbours_Å": {"Mn–O": 1.94, "Ru–O": 1.95, "Ba–O": 2.77}, "neighbours": {"Ba": "12 O (4 at 2.77 and 8 at 2.88 Å) [BaO₁₂ cuboctahedron]", "Mn": "6 O (4 at 1.94 and 2 at 2.28 Å) [MnO₆ octahedron, uneven bonds]", "Ru": "6 O (2 at 1.95 and 4 at 1.98 Å) [RuO₆ octahedron]", "O1": "1 Ru at 1.95 Å, 1 Mn at 2.28 Å (Ru–O–Mn 180°) and 4 Ba at 2.77 Å", "O2": "1 Mn at 1.94 Å, 1 Ru at 1.98 Å (Mn–O–Ru 180°) and 4 Ba at 2.88 Å"}, "shortest_distances_of_other_pairs_Å": {"Ba–Mn": 3.49, "Ba–Ru": 3.49, "Ba–Ba": 3.92, "Mn–Ru": 3.92}, "lowest_mixture_of_other_formulas": [{"formula": "BaMnO3", "space_group": "P6_3/mmc", "share_of_atoms": 0.5, "formation_energy_eV_per_atom": -2.539, "structure_is_from": "the Materials Project"}, {"formula": "BaRuO3", "space_group": "R-3m", "share_of_atoms": 0.5, "formation_energy_eV_per_atom": -2.131, "structure_is_from": "the Materials Project"}], "energy_above_that_mixture_meV_per_atom": 7}, "notes_on_the_results": {"notes": ["The states at the Fermi level are averaged over about 0.1 eV. Its bands overlap so little that this average may be what gives it most of them, so they and the Sommerfeld coefficient are only rough.", "The crystal's relaxation began in space group Fm-3m with 10 atoms in the primitive cell, and didn't keep that symmetry.", "Through its 12 O, Ba shares faces with 6 Ba, 4 Mn and 4 Ru, and corners with 12 Ba. Through its 6 O, Mn shares faces with 8 Ba, and corners with 6 Ru. Through its 6 O, Ru shares faces with 8 Ba, and corners with 6 Mn.", "The crystal lies 12 meV per atom above another structure of this formula, one from the Materials Project in space group C2/m. That structure has a formation energy of −2.339 eV per atom and 13.4 Å³ per atom, and is listed with 30 atoms in its primitive cell. On its own mesh of k-points, that structure's gap is 0.2 eV in r²SCAN+U (a full calculation may find another magnetic order, and a gap that differs by about 1 eV).", "Occupations of the d shells' natural orbitals, out of 1 for each spin, with U = 1.7 eV on Mn: Mn, majority 0.99 × 3, 0.97, 0.45 and minority 0.23, 0.13, 0.12, 0.10 × 2.", "The electrons with a U may settle in several states, and this is the lowest that a search found in this cell. The orbitals with a U have less symmetry than the starting structure, and the atoms were free to follow.", "It has no gap, as the valence and conduction bands overlap, by at least 0.18 eV.", "The crystal comes out as a metal with its U, which suits insulators: a U favours moments, and an order of charges or orbitals that would open a gap can be missed."]}, "run_times": {"relaxation_and_ground_state": ["The learned potential PET-OMat, first guess at the structure, which DFT may not use (10 atoms): 8 s on 4 vCPUs (Intel Xeon).", "r²SCAN+U single point, 21 runs (spin-polarised): from 5 s (10 atoms, 75 k-points) to 33 s (20 atoms, 108 k-points, light settings) on 4 vCPUs, summing to 5.4 min.", "r²SCAN+U single point, 3 runs (spin-polarised): from 15 s to 33 s (both of those: 20 atoms, 384 k-points) on 16 vCPUs, summing to 80 s.", "r²SCAN+U search for the lowest filling of the orbitals, 3 runs (spin-polarised, light settings): from 5 s (10 atoms, 16 k-points) to 20 s (10 atoms, 3×3×3 k-mesh) on 4 vCPUs, summing to 35 s.", "r²SCAN+U relaxation, 5 runs (spin-polarised): from 5 s (10 atoms, 7×7×7 k-mesh, 5 steps) to 36 s (20 atoms, 150 k-points, 6 steps) on 16 vCPUs, summing to 94 s.", "r²SCAN+U single point with band energies, 4 runs (20 atoms, 384 k-points, spin-polarised): from 23 s (bands at 33 k-points) to 78 s (bands at 288 k-points) on 16 vCPUs, summing to 2.8 min.", "Together these used 1.9 vCPU-hours."]}}